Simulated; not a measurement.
{"formula": "SrCa2P2", "space_group": "P-3m1", "property": "point defect", "of": {"defect": "Sr vacancy"}, "method": {"name": "r²SCAN+rVV10 supercell at one k-point, searched from several starting structures in PBEsol, corrected for its size, and set against HSE06's band edges", "program": "VASP 6.6.1, with our DFT code for the band edges and the permittivity, and pydefect 0.10.1 for the correction", "known_error": "This sort of defect wasn't checked systematically, but donors' levels deeper than 0.1 eV were 0.4 eV from measured ones on average, and anion vacancies' 0.6 eV, and localised holes were up to 0.8 eV too deep; formation energies were 0.5 eV off for Schottky and Frenkel pairs, nearly all in halides, and a like calculation of neutral oxygen vacancies was 0.8 eV off."}, "notes": ["Charges from +2 to −2 were calculated, in a supercell of 50 atoms whose images lie 11.0 Å apart. There, at one mean-value k-point, away from Γ, VASP relaxed seven defect structures with PBEsol, and then, with r²SCAN+rVV10, the best at each charge that the defect held. A relaxation stops, often at its first step in the second functional, once it is predicted to gain under 4 meV more in the first or 8 meV in the second, and that gain is counted. One that runs out of steps may have up to 50 meV left. The size correction (after Kumagai and Oba) uses a static permittivity of 12.0 to 14.9 by axis.", "Only the nearest neighbours are listed, so longer bonds may be left out.", "The remaining notes are on the crystal's structure and ground state.", "The gap in r²SCAN+rVV10 is typically 20 to 30% too narrow, by our tests."], "caution": "Some of these results are doubtful; see the notes after them.", "values": {"host_band_gap_eV": 2.32, "stable_charges": [0, -1, -2], "further_charges_may_be_stable": true, "transition_levels": [{"charges": "0/-1", "above_valence_band_eV": null, "below_conduction_band_eV": null}, {"charges": "-1/-2", "above_valence_band_eV": 0.59, "below_conduction_band_eV": 1.73, "kind": "hole localised at the defect"}], "formation_energy_with_fermi_level_at_valence_band_top_eV": {"0": null, "-1": 3.85, "-2": 4.44}, "formation_energy_with_fermi_level_in_mid_gap_eV": 2.12, "growth_for_these_energies": {"favours_the_defect": "most", "chemical_potentials_from_elements_at_0_K_eV": {"Sr": -1.43}, "in_equilibrium_with": ["solid Ca₄P₃ (structure by analogy)", "solid Sr₂Ca₃P₄ (structure by analogy)"]}, "opposite_growth": {"chemical_potentials_from_elements_at_0_K_eV": {"Sr": 0.0}, "in_equilibrium_with": ["elemental Sr"], "adds_to_formation_energy_eV": 1.43}, "unpaired_electrons": {"-1": 1, "-2": 0}, "capture_of_a_carrier": {"charge_before": -1, "captures": "electron", "zero_phonon_line_eV": 1.73, "relaxation_energy_eV": 0.38, "mean_phonon_energy_meV": 26, "huang_rhys_factor": 14.4, "classical_barrier_to_nonradiative_capture_eV": 1.21, "emission_peak_if_radiative_eV": 1.35, "emission_width_at_300_K_eV": 0.34}}, "structure": {"cell": {"a": 4.689, "c": 7.435}, "sites": [["Sr", "1a", 0, 0, 0], ["Ca", "2d", "1/3", "2/3", 0.3532], ["P", "2d", "1/3", "2/3", 0.7555]], "relaxed_in": "r²SCAN+rVV10", "starting_structure": "a calculated one from the Alexandria database"}, "ground_state": {"method": "r²SCAN+rVV10", "program": "our DFT code", "energy_above_hull_meV_per_atom": 0, "magnetic_order": "none"}, "notes_on_the_results": {"notes": ["Aligned by the mean electrostatic potential, HSE06's valence-band top lies 0.24 eV below r²SCAN+rVV10's, and its conduction-band bottom 0.15 eV above r²SCAN+rVV10's, whose gap is 1.93 eV with the supercell's settings. Unless it is said below, a deep level stays put while those edges move, so its depth changes by that edge's shift.", "The level (0/−1) isn't given: a further hole may well be held like the one before it, but this method can't show how deeply. At the level (−1/−2) the hole is localised on a pair of P that were 4.34 Å apart. Its energy is taken from the orbital that it empties, in the distorted cell with that orbital filled, since r²SCAN would spread it out, and moves with the valence-band top from r²SCAN to HSE06. It isn't known whether the defect can turn positive.", "At a charge of −2, one Ca atom nearby moves 1.3 Å towards the site, and then has 4 P at 2.80 to 2.94 Å, while 3 other Ca atoms move 1.2 to 1.3 Å towards the site. At a charge of −1 the defect has the localised hole. It is shared by two P, which close from 4.34 to 4.08 Å and hold 30% of its orbital each.", "At a charge of −1 the defect can capture an electron from the conduction-band bottom, which frees 1.73 eV. The atoms then move, by 2.8 amu^½ Å in mass-weighted distance, and give 0.38 eV to phonons, so the emission peaks at 1.35 eV. Of that relaxation, 0.20 eV is the correction for the cell's size, mostly for the ions' polarisation beyond it. The motion and its forces are only those within the cell. By the forces that set off that motion, the phonons' mean energy is 26 meV, and so the Huang–Rhys factor is 14. That makes the band 0.23 eV wide at half its height in the cold, and 0.34 eV at 300 K. The two states' parabolas cross 1.2 eV up, which is the classical barrier to capture without light. Any error in HSE06's gap passes into these energies. Stiff modes rule the phonons' mean energy, so the Huang–Rhys factor is a lower bound. In our tests in GaN, this method's emission peaks were 0.15 to 0.9 eV too low.", "At a charge of +2 and 0 at least one starting structure didn't settle, or rearranged the whole cell, and is left out. At a charge of 0 or above, the vacancy's holes can bond the anions around it in many ways. So further starting structures brought those anions together, or moved one towards the empty site. The most promising new structures, if any, were also relaxed in r²SCAN+rVV10, and count where it finds them clearly lower. A still lower one isn't ruled out.", "These numbers aren't settled, and are only for information. With the Fermi level at the valence-band top, the formation energy came out at 3.79 eV or less at a charge of 0. A bound isn't a run's energy, but that of the next charge with a weakly bound carrier added.", "With the Fermi level less than 0.10 eV below the conduction-band bottom its energy is below zero, so it would form until it had pushed the Fermi level back."]}, "run_times": {"this_property": ["Our DFT code, r²SCAN single point, 2 runs (5 atoms): 5 s (75 k-points) and 7 s (320 k-points) on 4 vCPUs (AMD EPYC).", "Our DFT code, r²SCAN single point with band energies, 2 runs (5 atoms, 75 k-points): 5 s (bands at 21 k-points) and 9 s (bands at 68 k-points) on 4 vCPUs (AMD EPYC).", "Our DFT code, HSE06 single point with band energies (5 atoms, 75 k-points, bands at 4 k-points): 29 s on 16 vCPUs (AMD EPYC).", "Our DFT code, r²SCAN single point with band energies (5 atoms, 144 k-points, bands at 4 k-points): 7 s on 4 vCPUs (AMD EPYC).", "Our DFT code, r²SCAN DFPT Γ-point phonons, permittivity and Born charges with their ground state (5 atoms, 144 k-points, further k-points of its own for the field's response): 12 s on 16 vCPUs (AMD EPYC).", "pydefect, finite-size charge corrections, 13 runs: 2 to 3 s each on 4 vCPUs (AMD EPYC), summing to 31 s.", "Its runs, timed or not, include those on the perfect crystal, and any on an element, but not those behind its hull of competing phases."]}}